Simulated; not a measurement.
{"formula": "KRhAs2O7", "space_group": "P-1", "property": "band gap", "method": {"name": "HSE06, without phonons or spin–orbit coupling, but for the values that name the coupling", "program": "dft", "known_error": "In our tests on 13 compounds of Ru, Rh or Os without moments, to which it gave under 2.3 eV, HSE06's gap was always wider than the measured one, by 0.35 eV on average."}, "notes": ["If this gap lies between the filled and the empty d levels of Rh, excitations within that shell can absorb light far below it.", "Coordinates of k are in the reciprocal axes of the conventional cell."], "structure": {"cell": {"a": 6.348, "b": 6.446, "c": 8.158, "alpha": 96.04, "beta": 104.36, "gamma": 104.21}, "sites": [["K", "1a", 0, 0, 0], ["K", "1b", 0, 0, 0.5], ["Rh", "2i", 0.3755, 0.6954, 0.2242], ["As", "2i", 0.1738, 0.4604, 0.81], ["As", "2i", 0.4821, 0.249, 0.333], ["O", "2i", 0.0892, 0.7069, 0.2852], ["O", "2i", 0.1996, 0.6547, 0.9726], ["O", "2i", 0.2357, 0.6013, 0.6434], ["O", "2i", 0.3025, 0.3718, 0.219], ["O", "2i", 0.3307, 0.2844, 0.8391], ["O", "2i", 0.4319, 0.0134, 0.2034], ["O", "2i", 0.4358, 0.2312, 0.5257]], "relaxed_in": "r²SCAN", "starting_structure": "a guess, made by putting other elements into another crystal's structure, and relaxing or resizing it with learned potentials"}, "values": {"band_gap_eV": 3.44, "gap_type": "indirect", "valence_top_at": "zone-boundary point k = (0.5, 0, 0)", "conduction_bottom_at": "Γ", "least_direct_gap_eV": 3.51, "least_direct_gap_at": "Γ", "band_gap_with_spin_orbit_eV": 3.44}, "ground_state": {"method": "r²SCAN", "program": "dft", "energy_above_hull_meV_per_atom": 0, "band_gap_eV": 1.87, "magnetic_order": "none"}, "notes_on_the_results": {"notes": ["Spin–orbit coupling doesn't change the gap in r²SCAN on this structure, and so is taken not to change HSE06's."]}, "run_times": {"this_property": ["HSE06 single point with band energies (22 atoms, 40 k-points, bands at 4 k-points): 47 s on 16 vCPUs (Intel Xeon).", "r²SCAN+SOC single point with band energies (22 atoms, 40 k-points, with a search for the band edges over many further k-points): 47 s on 16 vCPUs (Intel Xeon).", "Together these used 25 vCPU-minutes.", "Of these, the runs added for a study of the band edges with spin–orbit coupling (methods run: r²SCAN+SOC) used 13 vCPU-minutes.", "A calculation may also rest on runs that weren't added for it."]}}